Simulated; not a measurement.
{"formula": "La4Pd3Si", "space_group": "Pmm2", "property": "surface energy and work function", "of": {"face": "(1 0 0)", "terminations": ["La2Pd2, with La2PdSi at 2.07 Å beneath it as cut", "La2PdSi, with La2Pd2 at 2.07 Å beneath it as cut"]}, "method": {"name": "r²SCAN on a slab", "program": "dft", "known_error": "In our r²SCAN tests, work functions were 0.2 eV too low on average and up to 0.7 (37 faces of 16 crystals), and five elements' mean surface energies within 21% of measurement; compounds' are untested."}, "notes": ["The surface stress is rough: in our test on one face of a metal, it went from 0.8 to 1.9 N/m with the mesh and the thickness.", "The slab's two sides differ, so its energy and stress are their means, and any pair of numbers is in the order of the terminations.", "The slab is bare and stoichiometric. A learned potential (PET-OMat) chose its cut and starting positions, from which r²SCAN relaxed it, with its middle held. A reconstruction may have been missed, and no other thickness was tried."], "structure": {"cell": {"a": 4.15, "b": 4.435, "c": 11.3}, "sites": [["La", "1a", 0, 0, 0], ["La", "1b", 0, 0.5, 0.2733], ["La", "1c", 0.5, 0, 0.5038], ["La", "1d", 0.5, 0.5, 0.7733], ["Pd", "1a", 0, 0, 0.7231], ["Pd", "1b", 0, 0.5, 0.5512], ["Pd", "1c", 0.5, 0, 0.2114], ["Si", "1d", 0.5, 0.5, 0.0626]], "relaxed_in": "r²SCAN", "starting_structure": "a calculated one from the Alexandria database", "slab": {"atoms": 24, "thickness_A": 12.5, "surface_cell": {"a": 4.43, "b": 11.3, "gamma": 90.0}}}, "values": {"mean_surface_energy_J_per_m2": 1.12, "work_function_eV": [3.14, 3.34], "mean_tensile_surface_stress_averaged_over_directions_N_per_m": 1.2, "outer_atoms_move_out_from_slab_middle_A": [{"La": {"least": -0.12, "greatest": 0.0}, "Pd": -0.32}, {"La": -0.12, "Pd": 0.08, "Si": 0.04}]}, "ground_state": {"method": "r²SCAN", "program": "dft", "energy_above_hull_meV_per_atom": 24, "magnetic_order": "none"}, "notes_on_the_results": {"notes": ["The cut breaks 18.0 La–Pd (3.08 to 3.26 Å), 8.0 La–La (3.97 to 4.00 Å) and 6.0 La–Si (3.12 to 3.16 Å) bonds per nm², for the two new faces together.", "Another cut of this face gives 1.14 J/m², as the mean of its two sides."]}, "run_times": {"this_property": ["The learned potential PET-OMat, first guess at the structure, which DFT may not use (8 atoms): 7 s on 4 vCPUs (AMD EPYC).", "The learned potential PET-OMat, screening and relaxations of candidate slabs, 3 runs (at most 112 atoms): from 27 s (1 face) to 2.3 min (13 faces) on 16 vCPUs (Intel Xeon), summing to 3.2 min.", "r²SCAN relaxation in a fixed cell, 5 runs (cell with vacuum): from 11 s (8 atoms, 81 k-points, 4 steps) to 71 s (24 atoms, 36 k-points, 6 steps) on 16 vCPUs (AMD EPYC), summing to 3.5 min.", "r²SCAN single point, 2 runs (8 atoms, 182 k-points, cell with vacuum): 78 to 79 s each on 4 vCPUs (Intel Xeon).", "r²SCAN single point, 6 runs: from 14 s (8 atoms, 1,040 k-points) to 54 s (24 atoms, 65 k-points, cell with vacuum) on 16 vCPUs (AMD EPYC), summing to 3.3 min.", "Together these used 2.9 vCPU-hours.", "These runs were for 5 cuts of its faces together."]}}